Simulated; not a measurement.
{"formula": "Y2ZnTiO6", "space_group": "R3", "property": "electric field gradients and quadrupole couplings", "method": {"name": "r²SCAN", "program": "dft", "known_error": "In our tests on 74 crystals, 83 quadrupole couplings of various elements lay typically 10% from the measured ones, and within 25% four times in five, though small ones can be far off."}, "notes": ["The gradients are for atoms at rest. Vzz is the tensor's principal value of largest size. A coupling is the size of eQVzz/h, for the isotope's tabulated quadrupole moment Q (Stone, IAEA, INDC(NDS)-0833, 2021). A site's number counts its element's sites in the structure's order.", "The remaining notes are on the crystal's structure and ground state.", "In a wide-gap oxide of Ti, V, Nb, Ta, Mo or W, the gap in r²SCAN is typically 0 to 15% below the measured edge of absorption, by our tests."], "structure": {"cell": {"a": 5.457, "c": 13.905}, "sites": [["Y", "3a", 0, 0, 0], ["Y", "3a", 0, 0, 0.5003], ["Zn", "3a", 0, 0, 0.2301], ["Ti", "3a", 0, 0, 0.7218], ["O", "9b", 0.0012, 0.3974, 0.4528], ["O", "9b", 0.0718, 0.7078, 0.2906]], "relaxed_in": "r²SCAN", "starting_structure": "a calculated one from the Alexandria database"}, "values": {"sites": {"Y1": {"Vzz_1e21_V_per_m2": 10.3, "asymmetry": 0.0}, "Y2": {"Vzz_1e21_V_per_m2": 6.41, "asymmetry": 0.0}, "Zn": {"Vzz_1e21_V_per_m2": 3.74, "asymmetry": 0.0, "Vzz_axis": "along c", "isotope": "67Zn", "quadrupole_coupling_size_MHz": 11.0, "highest_NQR_line_MHz": 3.31}, "Ti": {"Vzz_1e21_V_per_m2": 1.77, "asymmetry": 0.0, "isotope": "49Ti", "quadrupole_coupling_size_MHz": 10.6, "highest_NQR_line_MHz": 2.26}, "O1": {"Vzz_1e21_V_per_m2": 1.49, "asymmetry": 0.65, "isotope": "17O", "quadrupole_coupling_size_MHz": 0.924, "highest_NQR_line_MHz": 0.259}, "O2": {"Vzz_1e21_V_per_m2": 3.87, "asymmetry": 0.34, "isotope": "17O", "quadrupole_coupling_size_MHz": 2.4, "highest_NQR_line_MHz": 0.704}}}, "ground_state": {"method": "r²SCAN", "program": "dft", "energy_above_hull_meV_per_atom": 67, "magnetic_order": "none"}, "run_times": {"this_property": ["r²SCAN single point with electric field gradients (10 atoms, 7×7×7 k-mesh): 14 s on 4 vCPUs (AMD EPYC)."]}}